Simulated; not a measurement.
{"formula": "Y6Zn5Si", "space_group": "Cmmm", "property": "orbital make-up of the electronic states", "method": {"name": "r²SCAN, with Löwdin's projections of the states", "program": "our DFT code", "known_error": "In our tests on 61 crystals, our DFT code and VASP agreed within 0.05 eV on a centre and 1 point on a share nine times in ten, but another choice of orbitals often changes a share by 10 to 60% of itself, and typically moves a centre by 0.1 eV, or by 0.3 for an early metal's d and 0.7 for a metal's p."}, "notes": ["Our DFT code projects the states on free atoms' orbitals, made orthogonal by Löwdin's method, and our own script averages over energy, so counts and shares are approximate.", "A shell's centre is the mean energy of the middle 80% of its filled states, over all its element's atoms, and its marks are the means around their 10% and 90% points. Its count includes its share of the bonds, so a formally empty shell has one too.", "In our tests against measurement (in arXiv:1505.05245 and arXiv:2007.11150), r²SCAN put the d states of Zn and Cd 1.6 to 3.2 eV too high.", "Energies are from the Fermi level, and states are counted down to −17 eV. A shell may have gaps between its marks, so its centre is a mean and needn't be a level. Weight in a distant band can pull a mark far out, and the centre too.", "Densities of states are of both spins, and are converged to about 5%, except beside narrow peaks and in dips. Those at the Fermi level are averaged over about 0.1 eV, so beside a steep edge they take in its tail.", "The rest of the states lies in shells that aren't named, such as most elements' outer s, or in no orbital, as between the atoms. Most metals' empty p shells aren't projected on, so their neighbours' counts and shares take in part of that weight.", "The d shell of Y is wide enough to take in part of the neighbours' states, so its weight in the filled states and at the Fermi level can be too high."], "structure": {"cell": {"a": 5.016, "b": 15.139, "c": 7.073}, "sites": [["Y", "4k", 0, 0, 0.2553], ["Y", "8n", 0, 0.3355, 0.2503], ["Zn", "2b", 0.5, 0, 0], ["Zn", "4i", 0, 0.1675, 0], ["Zn", "4j", 0, 0.1776, 0.5], ["Si", "2c", 0.5, 0, 0.5]], "relaxed_in": "r²SCAN", "starting_structure": "a guess, made by putting other elements into a known structure and scaling its cell"}, "values": {"filled_shells": {"Y 4d": {"electrons_per_atom": 2.5, "centre_eV": -1.83, "lower_mark_eV": -5.1, "upper_mark_eV": -0.2}, "Zn 3d": {"electrons_per_atom": 9.9, "centre_eV": -7.22, "lower_mark_eV": -7.3, "upper_mark_eV": -7.1}, "Si 3p": {"electrons_per_atom": 3.3, "centre_eV": -2.29, "lower_mark_eV": -4.1, "upper_mark_eV": -0.9}}, "states_at_the_fermi_level_per_eV_per_atom": 0.8, "mean_states_per_eV_per_atom_in_ranges_from_the_fermi_level": {"−1.5 to 0 eV": 0.63, "−0.3 to 0 eV": 0.78, "0 to 0.3 eV": 0.63, "0 to 1.5 eV": 0.68}, "shares_at_the_fermi_level_percent": {"Y 4d": 80, "Si 3p": 2, "Zn 3d": 1, "the rest": 17}, "states_at_the_fermi_level_per_eV_per_atom_of_its_element": {"Y 4d": 1.28, "Zn 3d": 0.021, "Si 3p": 0.2}}, "ground_state": {"method": "r²SCAN", "program": "our DFT code", "energy_above_hull_meV_per_atom": 42, "magnetic_order": "none"}, "notes_on_the_results": {"notes": ["Within 1.5 eV of the Fermi level the density of states, per eV and atom and averaged over about 0.1 eV, is highest (1.20) at +1.40 eV. Within 1.5 eV of the Fermi level it is lowest (0.30) at +0.75 eV."]}, "run_times": {"this_property": ["Our DFT code, r²SCAN single point with density of states (12 atoms, 320 k-points, 1,960-point k-mesh for the density of states): 47 s on 16 vCPUs (AMD EPYC)."]}}